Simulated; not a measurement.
{"formula": "GdCI", "space_group": "C2/m", "property": "Bader charges", "method": {"name": "r²SCAN+rVV10, with Bader's analysis of the density", "program": "our DFT code", "known_error": "In our tests on over 100 crystals, our DFT code's and VASP's mean charges of an element differed by 0.01 e in the median, and by about 0.3 e at most, in perchlorates, where our DFT code's match a calculation with all the electrons."}, "notes": ["A Bader charge is not an oxidation state: in a salt it's usually smaller, and in an alloy it also counts how the atoms share the space.", "Our own script averages the atoms' charges, and gives any maximum of the density on a bond between two like atoms of a non-metal or metalloid to those atoms.", "Electrons between the atoms, as in an electride, count as an atom's unless the density has a maximum there.", "The values leave out spin–orbit coupling.", "The remaining notes are on the crystal's structure and ground state.", "A non-collinear magnetic order, of which none was calculated, may be lower.", "Without a U, r²SCAN+rVV10 can turn an insulating oxide or halide with moments into a metal."], "caution": "The crystal's structure or ground state is in some doubt; see the notes after the results.", "structure": {"cell": {"a": 7.299, "b": 3.943, "c": 10.513, "beta": 93.78}, "sites": [["Gd", "4i", 0.1437, 0, 0.1332], ["C", "4i", 0.4234, 0, 0.03], ["I", "4i", 0.1742, 0, 0.6662]], "relaxed_in": "r²SCAN+rVV10", "starting_structure": "a calculated one, made by putting other elements into a structure from the Materials Project or the Crystallography Open Database and relaxing it with the learned potential PET-OMat"}, "values": {"mean_charges_e": {"Gd": 1.74, "C": -1.08, "I": -0.67}, "mean_basin_volumes_Å3": {"Gd": 17.1, "C": 14.4, "I": 43.9}}, "ground_state": {"method": "r²SCAN+rVV10", "program": "our DFT code", "energy_above_hull_meV_per_atom": 0, "magnetic_order": "antiferromagnetic"}, "notes_on_the_results": {"notes": ["The remaining notes are on the crystal's structure and ground state.", "r²SCAN+rVV10 can choose the wrong magnetic order in a metal."]}, "run_times": {"this_property": ["Our DFT code, r²SCAN+rVV10 single point with Bader charges (12 atoms, 320 k-points, spin-polarised): 37 s on 16 vCPUs (AMD EPYC)."]}}